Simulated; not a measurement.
{"film": "amorphous Ga–Zn oxide (Ga:Zn = 1:5)", "defect": "an oxygen vacancy", "series": "Oxygen vacancies in amorphous Ga–Zn oxide (Ga:Zn = 1:5), from site to site", "method": "Plane-wave PAW DFT in our DFT code, at the one k-point (¼, ¼, ¼) and at the film's own fixed lattice. r²SCAN found the structures, with the middle of a smooth cutoff at 330 eV in the searches and then at 540 eV. HSE06, DD-PBE0 and HISS are single points at those structures, at 510 eV. DD-PBE0 has 1/ε∞ = 0.288 of exact exchange, by the film's calculated ε∞, and HISS is a double range-separated hybrid. An even number of electrons was relaxed without spin, and then tested for a lower magnetic state in r²SCAN, but in the hybrids only at saddles with a narrow gap. \"HSE06, relaxed\" is no single point, but has each structure converged again in HSE06. At each charge DFT relaxed starting structures about the site, and for a full shell that stayed there a learned potential proposed more. The lowest form at the site was taken, which needn't be the lowest in the cell. Where hops were searched, it then settled, step by step, into any lower minimum that it reaches with its electrons kept, either over less than 0.2 eV or, if that minimum is no hop away, by a way no higher than its lowest hop. Values are for the settled form unless they say otherwise. A vacancy lies at that O site of the perfect film which is left over when all O are matched to those by the least movement, so it can move while trapped electrons stay on some of the same metals. An ionised one often settles at another site, and its main level then includes that move. Annealing, which wasn't done, would let an ionised one find lower sites and the glass close up further about it, and so raise its levels. A formation energy has the Fermi level at the conduction edge, counts O from ½O₂ and H from ½H₂ at rest, and has Kumagai and Oba's correction for a charge's images. A level (q/q′) is the Fermi level at which those charges tie. Levels are counted from the same method's conduction edge in the perfect cell, with its atoms at rest, so a negative one is in the gap and a positive one in the band. That edge is at Γ, from a 2×2×2 mesh. Electrons that spread over more than a quarter of the atoms are the band's, and give no value. Atoms' shares and charges, lengths and harmonic wavenumbers are r²SCAN's. A free energy adds the ideal gas and three modes for each atom that comes or goes, and no other change in the film's vibrations or edges. To see whether the glass itself had relaxed, each full shell's form was undone, with any missing O put back in the best of up to 25 holes. A form one hop away wasn't, and may include such a gain. It's the end of one of the lowest few hops, and others may end lower. In, Ga and Zn count as bonded to O within 2.65, 2.35 and 2.5 Å, and to H within 2.45, 2.2 and 2.25. A bond to O is broken or made if it passes that by 0.15 Å on both sides. Coordinates are in Å from the O, the vacant site, the H or the middle of two H.", "film's_making": "The film is modelled by 7 cubic, periodic and stoichiometric cells of 150 atoms, with no surface and no hydrogen of their own. A learned potential cooled each from a melt, at 30 K/ps from 1,900 to 700 K, at no pressure. Most compositions were cooled more slowly, but those like this one then tend to crystallise. 1 more of this film's cells was dropped for beginning to crystallise. r²SCAN relaxed the cells to zero pressure, though a cube keeps a shear stress of about 1 GPa, and aged them: it put a vacancy (neutral, and +2) or a proton at each O, or a hydride beside each metal atom, relaxed, undid that and relaxed again, and kept any form that was over 0.04 eV lower with no O–O or metal–metal bond. A wider search can still find lower ones. A sputtered or ALD film isn't made so, and its structure may differ.", "known_errors": "At 34 sites r²SCAN's search was repeated with twice the effort and another seed. Of their 60 forms, 49 kept their energy within 0.05 eV. Seven came out lower, by up to 0.4 eV (about 30% of r²SCAN's gap), and four higher, by up to 0.75. Forms in five compositions were relaxed again in cells eight times as large, in r²SCAN at the lower cutoff and with no new search. Some bare vacancies then gave their electrons to the band, and fell by 0.4 to 1.5 eV (30% of r²SCAN's gap or more), so the small cell can hold forms that a film wouldn't. They were all three neutral ones whose filled level lay within 0.3 eV of the conduction edge, three of 13 from there to 0.7, and seven of nine at +1 within 0.6, but none of 13 deeper forms. With electrons kept at the defect, 39 levels moved by 0.05 eV (root mean square; 4% of that gap), and 81 formation energies by 0.06, but 20 others, in which more than five atoms move over 0.5 Å, by 0.18 (15%). At the same structures, 16 r²SCAN levels differed in VASP by 0.04 eV, and 40 formation energies by 0.07 (root mean squares; 3 and 5% of the gap). From each method's conduction edge, 29 levels lay on average 0.57 eV higher in r²SCAN than in the RPA with G₀W₀'s edge, and 0.40 higher in HSE06 (19 and 14% of G₀W₀'s gap). DD-PBE0's and HISS's differed from the RPA's by 2 and 5% of it (root mean squares), though their gaps are 17% wider. Where the ionised vacancy barely stays at its site, how far it settles depends on the search. ", "lab_check": "We found no measured thermodynamic level or formation energy of this defect in an amorphous film, so those and their trends with composition are unchecked. In crystalline ZnO, each method makes the vacancy deep, with no stable +1 charge, as is observed. Its filled level's depth there was 32% (1.0 eV) less than its absorption peak's energy in HSE06, which misses our bar of 0.8 eV, and 9 to 11% less in DD-PBE0 and HISS. With no bar set, 53 neutral vacancies' filled levels in amorphous InGaZnO₄ were compared with the mean optical depths of states in two sorts of transistor, which were put down to vacancies only by comparison with DFT. On average HSE06's were 17 and 31% too shallow, DD-PBE0's 36 and 13% too deep, and HISS's within 15%. HSE06's gap of amorphous InGaZnO₄ is 21% under measured ones, and DD-PBE0's and HISS's are 8 to 9% over.", "cell": {"atoms": "Ga12 Zn60 O78", "side_Å": 12.43, "film's_density_g/cm³": 5.27}, "site": "cell 1, site 76 (Zn4), an O that was chosen at random, apart from its cell's others", "that_O_in_the_perfect_film": {"its_metals_(and_how_many_O_each_has)": "Zn at 1.89 Å (3 O), Zn at 1.94 Å (4 O), Zn at 1.96 Å (4 O), Zn at 2.19 Å (5 O)", "Bader_charge_e": -1.26, "electron's_potential_energy_over_the_mean_at_O_eV": -0.08, "atoms_within_3.5_Å_xyz": "O 0.00 0.00 0.00; Zn 0.46 1.76 -0.50; Zn -1.01 -0.52 1.57; Zn -1.40 -0.25 -1.35; Zn 1.45 -1.44 -0.77; O 0.00 -1.66 -2.05; O 2.60 -0.96 0.87; O -0.42 2.82 0.82; O 0.19 -1.82 2.59; O -2.41 1.49 -1.44; O -2.46 -1.88 -1.00; O -1.19 0.92 2.95; Ga -0.02 2.25 2.47"}, "cell's_gap_eV": {"r²SCAN": 1.38, "HSE06": 2.58, "DD-PBE0": 3.65, "HISS": 3.5, "HSE06, relaxed": 2.58}, "calculated_static_permittivity_in_the_correction": 11.1, "charges": [{"charge": "+2", "starting_structures": "28", "film's_change": {"furthest_move": "Zn by 1.13 Å", "move_over_0.5_Å": "7 Zn and 6 O", "bonds_broken": "7 Zn–O", "bonds_made": "7 Zn–O"}, "atoms_within_3.5_Å_xyz": "Zn -1.27 -0.35 -1.36; Zn -1.26 -0.66 1.94; O 0.16 -1.55 -1.85; O -1.68 1.44 -1.27; Zn 1.87 -1.73 -0.96; Zn -0.05 2.44 -1.27; O 2.55 -0.93 0.78; O -1.59 1.23 2.01; O 0.31 2.83 0.57; O -2.26 -1.94 -0.81; Ga 0.00 2.21 2.20; O 0.12 -1.82 2.54; Zn -2.77 1.66 0.37; O 1.32 1.13 2.91", "formation_energy_eV": {"HSE06": 3.68, "DD-PBE0": 4.58, "HISS": 4.42, "HSE06, relaxed": 3.69}, "of_which_the_images'_correction_in_r²SCAN_eV": 0.45, "a_lower_form_one_hop_away": {"hop": "the vacancy moves", "barrier_in_r²SCAN_eV": 0.7, "formation_energy_eV": {"r²SCAN": 3.17, "HSE06": 3.5, "DD-PBE0": 4.44, "HISS": 4.43, "HSE06, relaxed": 3.52}}}, {"charge": "+1", "starting_structures": "5, of which 1 gave electrons to the conduction band", "trapped_electrons": {"of_the_highest_filled_level": "Zn with 3 O has 21% (and gains 0.30 e), Zn with 3 O has 20% (and gains 0.30 e)", "closest_of_those_metals": "Zn–Zn at 2.58 Å, against 2.95 in the perfect film"}, "film's_change": {"furthest_move": "Zn by 1.24 Å", "move_over_0.5_Å": "3 Zn", "bonds_broken": "2 Zn–O", "bonds_made": "3 Zn–O"}, "trapped_electrons'_Kohn–Sham_level_eV": {"r²SCAN": -0.66, "HSE06": -1.32, "DD-PBE0": -2.28, "HISS": -1.88, "HSE06, relaxed": -1.29}, "formation_energy_eV": {"r²SCAN": 3.53, "HSE06": 3.69, "DD-PBE0": 4.2, "HISS": 4.37, "HSE06, relaxed": 3.7}, "of_which_the_images'_correction_in_r²SCAN_eV": 0.12}, {"charge": "0", "starting_structures": "35", "trapped_electrons": {"of_the_highest_filled_level": "Zn with 2 O has 19% (and gains 0.69 e), Zn with 3 O has 11% (and gains 0.28 e), Zn with 3 O has 10% (and gains 0.20 e)", "closest_of_those_metals": "Zn–Zn at 2.39 Å, against 2.95 in the perfect film"}, "film's_change": {"furthest_move": "Zn by 1.40 Å", "move_over_0.5_Å": "4 Zn", "bonds_broken": "3 Zn–O", "bonds_made": "4 Zn–O"}, "atoms_within_3.5_Å_xyz": "Zn -0.89 -0.59 -0.85; Zn -0.20 1.74 -0.73; Zn -1.06 -0.45 1.53; O 0.00 -1.76 -2.12; O -0.48 2.80 0.85; O 0.21 -1.78 2.45; O 2.81 -0.96 1.06; O -2.36 -1.94 -0.88; O 1.40 2.52 -1.53; O -2.32 1.81 -1.42; O -1.13 0.91 2.94; Ga 0.07 2.23 2.45; Zn 1.78 -2.32 -1.84; Zn 1.82 -2.50 1.57", "trapped_electrons'_Kohn–Sham_level_eV": {"r²SCAN": -1.03, "HSE06": -1.8, "DD-PBE0": -2.77, "HISS": -2.37, "HSE06, relaxed": -1.82}, "formation_energy_eV": {"r²SCAN": 3.02, "HSE06": 2.89, "DD-PBE0": 2.95, "HISS": 3.24, "HSE06, relaxed": 2.88}}], "level_(+2/0)_from_the_conduction_edge_eV": {"r²SCAN": -0.17, "HSE06": -0.4, "DD-PBE0": -0.81, "HISS": -0.59, "HSE06, relaxed": -0.41}, "that_level_with_the_lower_forms_one_hop_away_eV": {"r²SCAN": -0.07, "HSE06": -0.31, "DD-PBE0": -0.74, "HISS": -0.6, "HSE06, relaxed": -0.32}, "stable_charge_at_the_conduction_edge,_before_any_hop": {"r²SCAN": "0", "HSE06": "0", "DD-PBE0": "0", "HISS": "0", "HSE06, relaxed": "0"}, "those_methods_agree_on_it": true, "levels_with_every_charge_at_the_chosen_site_eV": {"(+2/+1)": {"HSE06": 0.02, "DD-PBE0": -0.38, "HISS": -0.05, "HSE06, relaxed": 0.01}, "(+1/0)": {"r²SCAN": -0.51, "HSE06": -0.81, "DD-PBE0": -1.25, "HISS": -1.13}}, "notes": ["At charge +2, the film doesn't go back once the defect is undone, but in r²SCAN stays 0.22 eV over where it began."], "note_on_the_runs": "A run of rough relaxations has up to four, with the time of all and the steps of the longest.", "run_times": ["rough r²SCAN relaxations of a search, in our DFT code, 18 runs (149 to 150 atoms): 8 to 30 s each on one H200.", "relaxations with a learned potential, and not DFT, 2 runs (149 atoms): 4 to 6 s each on one shared H100.", "rough r²SCAN relaxations of a search, in our DFT code, 23 runs (149 to 150 atoms): 29 to 631 s each on 8 vCPUs (AMD EPYC).", "r²SCAN relaxation and single point, in our DFT code, 5 runs (149 to 150 atoms): 167 to 243 s each on 8 vCPUs (AMD EPYC).", "single points in HSE06, DD-PBE0, HISS, with the search for lower states, in our DFT code, 4 runs (149 to 150 atoms): 33 to 116 s each on one H200.", "HSE06 relaxation and single point, in our DFT code, 4 runs (149 to 150 atoms): 19 to 44 s each on one H200.", "rough r²SCAN relaxations of a search, in our DFT code, 2 runs (149 atoms): 147 to 164 s each on 4 vCPUs (AMD EPYC).", "the molecule O₂ in each method, in our DFT code (2 atoms): 270 s on 8 vCPUs (AMD EPYC).", "r²SCAN force constants by finite differences, in our DFT code (150 atoms): 144 s on 8 vCPUs (AMD EPYC).", "single points in r²SCAN, HSE06, DD-PBE0, HISS, with the search for lower states, in our DFT code (150 atoms): 97 s on one H200.", "single points in HSE06, with the search for lower states, in our DFT code (150 atoms): 37 s on one H200."]}